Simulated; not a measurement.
{"formula": "YSc2Ag2", "space_group": "P4/mbm", "property": "relaxed structure and formation energy", "method": {"name": "r²SCAN", "program": "dft", "known_error": "On alloys and other crystals with few anions or none in our tests, it missed measured formation enthalpies by 0.05 eV per atom and volumes by 1.5% on average. Its competing phases and elements may have used any of our builds. Put on one zero, their energies agreed within 0.13 meV per atom in nine of ten, but about one magnetic run in fifty ended in another state."}, "notes": ["A learned potential took the relaxation's first steps, and DFT finished it. No distortion of lower symmetry was looked for, except any that an order of spins or orbitals brings, so the crystal may be unstable against one.", "The hull is built from a list of measured and predicted phases of these elements, in the same method. Most of those were relaxed by a learned potential and then loosely by DFT, which in a few left the potential's cell as it was.", "In our tests the cohesive energies of 22 transition metals missed by 0.4 eV per atom on average, and a compound carries its elements' errors in proportion.", "The states at the Fermi level are averaged over about 0.1 eV.", "The formation energy is relative to hcp Y (ferromagnetic in r²SCAN, unlike the real metal; the moments lower that metal by about 40 meV per Y atom), hcp Sc (ferromagnetic in r²SCAN, unlike the real metal; the moments lower that metal by about 40 meV per Sc atom) and fcc Ag.", "Our list of phases has no other structure of this formula, so none was compared."], "caution": "Some of these results are doubtful; see the notes after them.", "values": {"formation_energy_eV_per_atom": -0.153, "energy_above_hull_meV_per_atom": 93, "cohesive_energy_eV_per_atom": 3.74, "band_gap_eV": 0.0, "states_at_fermi_level_per_eV_per_atom": 1.03, "unenhanced_sommerfeld_coefficient_mJ_per_K2_per_mol_of_atoms": 2.43, "density_g_per_cm3": 5.73, "volume_Å3_per_atom": 22.89, "magnetic_order": "ferromagnetic", "kind_of_order_is_decided_in_this_method": false, "net_moment_μB_per_formula_unit": 1.31, "dimensions_of_bonding": 3, "is_polar": false, "nearest_neighbours_Å": {"Ag–Ag": 2.93, "Sc–Ag": 2.95, "Y–Ag": 3.16}, "neighbours": {"Y": "4 Ag at 3.16 Å, 8 Sc at 3.49 Å and 2 Y at 3.55 Å", "Sc": "6 Ag (4 at 2.95 and 2 at 2.96 Å), 4 Y at 3.49 Å and 3 Sc (2 at 3.55 and 1 at 3.68 Å)", "Ag": "1 Ag at 2.93 Å, 6 Sc (4 at 2.95 and 2 at 2.96 Å) and 2 Y at 3.16 Å"}, "lowest_mixture_of_other_formulas": [{"formula": "Sc2Ag", "space_group": "Fd-3m", "share_of_atoms": 0.6, "formation_energy_eV_per_atom": -0.195, "structure_is_from": "Alexandria"}, {"formula": "YAg", "space_group": "Pm-3m", "share_of_atoms": 0.4, "formation_energy_eV_per_atom": -0.323, "structure_is_from": "the Materials Project"}], "energy_above_that_mixture_meV_per_atom": 93}, "structure": {"cell": {"a": 8.034, "c": 3.545}, "sites": [["Y", "2a", 0, 0, 0], ["Sc", "4h", 0.1619, 0.6619, 0.5], ["Ag", "4g", 0.371, 0.871, 0]], "relaxed_in": "r²SCAN", "before_relaxation": {"source": "a calculated one from the Alexandria database", "space_group": "P4/mbm", "cell": {"a": 8.144, "c": 3.469}, "sites": [["Y", "2a", 0, 0, 0], ["Sc", "4h", 0.1635, 0.6635, 0.5], ["Ag", "4g", 0.3713, 0.8713, 0]]}}, "notes_on_the_results": {"notes": ["The magnetic order is undecided, since a rougher run with opposed spins, which are slight within the atomic spheres, ended near or below parallel spins and wasn't followed up. DFT often gives a metal weak moments that the real one lacks, so this one's may not be real."]}, "run_times": {"relaxation_and_ground_state": ["The learned potential PET-MAD, first guess at the structure, which DFT may not use (10 atoms): 10 s on 4 vCPUs (AMD EPYC).", "r²SCAN single point, 12 runs (10 atoms): from 10 s (126 k-points, light settings) to 2.1 min (126 k-points, spin-polarised, light settings) on 4 vCPUs (Intel Xeon), summing to 8.5 min.", "r²SCAN single point, 12 runs (spin-polarised): from 28 s (10 atoms, 126 k-points, light settings) to 3.4 min (20 atoms, 81 k-points, light settings) on 16 vCPUs (Intel Xeon), summing to 14 min.", "r²SCAN relaxation, 2 runs (10 atoms, 5 steps): 14 s (400 k-points) and 15 s (192 k-points, spin-polarised) on 16 vCPUs.", "r²SCAN single point with band energies (10 atoms, 400 k-points, bands at 118 k-points, spin-polarised): 26 s on 16 vCPUs (Intel Xeon).", "Together these used 4.6 vCPU-hours."]}}